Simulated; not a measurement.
{"formula": "La3Au2Zn2Ge4", "space_group": "Immm", "property": "optical response and colour of a metal", "method": {"name": "r²SCAN", "program": "dft", "known_error": "In our tests on 21 metals, its reflectance near 633 nm missed the measured one by 4 percentage points in the median, but by 19 to 28 in copper, TiN and AuAl₂, and in an earlier test by 38 in VN."}, "notes": ["The spectrum is that of independent particles, without local fields or spin–orbit coupling. The free electrons' damping isn't calculated, but taken as 0.1 eV. The transitions between bands are smeared by 0.1 eV, and their lifetimes, which would smooth peaks and dips, are left out.", "A reflectance is a flat surface's at normal incidence, and the colour is that of its mirror reflection in daylight. They and ε are means over polarisations. The film is free-standing and has that mean ε, and the sunlight is AM1.5G. The sphere is far smaller than the wavelength, and a value for a range is a mean over photon energy.", "r²SCAN misplaces the f levels of La, so the transitions from or to them are unreliable.", "The lowest plasmon is taken as the first energy at which ε₁ rises through zero with an ε₂ under 2, or under 5 if that zero is sharp. The strongest peak of energy loss can lie far higher. Over 8 eV ε₁ often grazes zero, so the plasmon can be many eV wide, and another zero could have counted. Its energy hasn't been tested against measurement."], "structure": {"cell": {"a": 4.284, "b": 4.401, "c": 25.734}, "sites": [["La", "2a", 0, 0, 0], ["La", "4j", 0.5, 0, 0.3528], ["Au", "4j", 0.5, 0, 0.0961], ["Zn", "4i", 0, 0, 0.2504], ["Ge", "4i", 0, 0, 0.4514], ["Ge", "4j", 0.5, 0, 0.1949]], "relaxed_in": "r²SCAN", "starting_structure": "a calculated one from the Open Quantum Materials Database"}, "values": {"unscreened_plasma_energy_of_free_electrons_eV": 2.81, "least_unscreened_plasma_energy_over_polarisations_eV": 1.87, "polarisation_of_plasmon_and_onset": "along a", "lowest_plasmon_eV": 13.18, "interband_onset_eV": null, "reflectance_percent": {"450 nm": 51, "550 nm": 51, "633 nm": 49, "650 nm": 50}, "permittivity_at_633_nm": {"ε1": 6.4, "ε2": 20}, "interband_ε2": {"0.5 eV": 31, "0.75 eV": 22, "1 eV": 20, "1.25 eV": 23, "1.5 eV": 24, "2 eV": 20, "3 eV": 16, "5 eV": 8.6}, "colour_CIELAB": {"L*": 77, "a*": -1, "b*": 0, "C*": 1}, "sunlight_absorbed_by_an_opaque_piece_percent": 48, "daylight_through_a_10_nm_film_percent": 22, "width_of_hyperbolic_range_eV": 0.0, "absorption_of_a_small_sphere_in_water_um2_per_um3": {"400 to 700 nm": 12, "700 to 1350 nm": 4.5}, "mean_interband_ε2_from_800_to_2500_nm": 23}, "ground_state": {"method": "r²SCAN", "program": "dft", "energy_above_hull_meV_per_atom": 0, "magnetic_order": "none"}, "notes_on_the_results": {"notes": ["The free electrons' plasma energy is 2.81 eV (3.3 along a, 3.1 along b and 1.9 along c). The plasmon is given for light polarised along a, where the crystal conducts best. That polarisation's ε₁ first rises through zero at 0.83 eV, but with an ε₂ of 11 that is too damped to count as a plasmon. The lowest zero that is sharp, or has little loss, is the plasmon at 13.18 eV.", "Up to 8 eV, the mean ε₂ of the transitions between bands has a local peak of 25 at 1.4 eV. For light polarised along a, the ε₂ of the transitions between bands is already over 1 at 0.3 eV, the lowest energy that is looked at, so no onset is given. A clear window, in which it stays under 1 just above the plasmon, is looked for only where the plasmon lies under 5 eV.", "At 633 nm, by axis, ε is 10 + 15i along a, 8.1 + 20i along b and 0.95 + 25i along c. Depending on the polarisation, it reflects 43% along a, 49% along b and 56% along c, a contrast of 13 points.", "The absorption of a small sphere of it in water has no strong, clear peak between 0.5 and 5 eV, but rises to 62 μm² per μm³ by 5 eV. The sphere's plasmon needs ε₁ near −3.5 and a small ε₂.", "From 2.38 eV to 3.64 eV, ε₁ is negative for one polarisation and positive for another, and that is the widest of several such stretches. But to count as hyperbolic it has to be larger in size than ε₂ in both, and no such range is 0.05 eV wide. Within that stretch it comes nearest at 2.76 eV, where ε is 4.0 + 17i along a, 1.7 + 20i along b and −3.1 + 16i along c."]}, "run_times": {"this_property": ["r²SCAN single point with independent-particle optics (11 atoms, 240 k-points, 181 bands, k·p interpolation between the k-points): 3.1 min on 4 vCPUs (AMD EPYC)."]}}